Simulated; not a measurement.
{"reaction": "PMe2(SiMe3) → PMe2 + SiMe3", "what": "Loss of SiMe3 from dimethyl(trimethylsilyl)phosphine as a radical, in the gas", "ligands": {"Me": "methyl", "SiMe3": "trimethylsilyl"}, "about": "Each species is calculated as one uncharged molecule in vacuum, in its lowest form found, whatever its form in a real solid, liquid or vapour. Molecules are chosen to fill series, and some have never been made.", "series": ["Loss of SiMe3 from MMe2(SiMe3) as a radical, in the gas", "Loss of X from PMe2X as a radical, in the gas", "Loss of SiMe3 from P(SiMe3)Z2 as a radical, in the gas"], "method": {"program": "The DFT code, in Gaussian basis sets, with all electrons and scalar relativity (X2C).", "structures": "Shapes, conformers and spins were searched with the learned potential OrbMol-v2. The lowest few of each spin were then relaxed in PBE0-D3(BJ), which also gave the harmonic vibrations. That used x2c-TZVPPall on C and H, and the energies' basis on other atoms.", "energies": "Single points on those structures, each with a search for lower electronic states, in x2c-TZVPPall (quadruple zeta from K on) with added diffuse functions, and with no counterpoise correction. Open shells are unrestricted, and so is a singlet where that lowers it. Each species has the spin that is lowest in ωB97M-V, which is the main method. ωB97M(2) is a double hybrid.", "CCSD(T)": "On restricted Hartree–Fock orbitals, in x2c-TZVPPall, plus MP2's change on going to x2c-QZVPPall with added diffuse functions. Hf to Hg instead have cc-pwCVTZ-PP and cc-pwCVQZ-PP, with core potentials. The valence is correlated, with any shells just under it, and the rest is frozen. It isn't extrapolated to a complete basis.", "thermal_terms": "An ideal gas at 1 bar, of rigid rotors with PBE0-D3(BJ)'s unscaled harmonic vibrations. The entropy of modes under about 100 cm⁻¹ is damped by Grimme's formula. Only one conformer counts, so entropies and free energies of floppy molecules are rough. All the methods share these terms, and the spin–orbit shift.", "charges_and_bond_orders": "Intrinsic charges and spin populations come from the DFT code's own form of intrinsic atomic orbitals, and bond orders are Wiberg–Mayer indices in similar orbitals.", "spin_orbit_coupling": "Only degenerate radicals' first-order lowering is counted, from their PBE0 orbitals, or for a free atom from the DFT code's built-in PBE atom."}, "check_against_measurements": "On 36 measured main-group bond enthalpies (nearly all to H, halogens or alkyls, and none of them to Ga or In), ωB97M-V is off by a mean of 10 kJ/mol (3.1%), and passes the marks that were set beforehand. Its changes between like molecules are 18% off, and 40 of the 40 clear ones have the right sign. The other methods' mean errors are PBE0-D3(BJ) 4.7% on 39, r²SCAN-D4 5.4% on 39, ωB97M(2) 3.3%, CCSD(T) 3.3% on 38. Cases that the two ωB97M functionals were probably fitted to don't count for those.", "check_of_the_search": "Of 139 random reactions that were searched again, with 2.5 times the effort and other random starts, 0 of 263 species and 2 of 32 saddles came out over 4 kJ/mol lower. The largest fall in a barrier was 41 kJ/mol (13%). The reaction enthalpies moved by a mean of 0.1 kJ/mol (0.04%). That leaves out 1 whose repeat hadn't ended.", "products_less_reactants": {"enthalpy_at_298_K_kJ_per_mol": {"ωB97M-V": 305.8, "PBE0-D3(BJ)": 289.1, "r²SCAN-D4": 275.5, "ωB97M(2)": 303.7, "CCSD(T)": 298.6}, "agreement": "The 5 values agree on its sign. They span 30 kJ/mol, or 10% of ωB97M-V's.", "its_parts_kJ_per_mol": {"ωB97M-V electronic energy": 315.2, "spin–orbit shift": 0.0, "PBE0-D3(BJ) zero-point energy": -10.6, "heating to 298 K": 1.1}, "PBE0-D3(BJ)_entropy_at_298_K_J_per_mol_K": 177, "ωB97M-V_Gibbs_energy_at_1_bar_kJ_per_mol": {"298 K": 253, "500 K": 216, "700 K": 180}, "D3(BJ)_dispersion's_part_of_PBE0's_value_kJ_per_mol": 18.5}, "the_broken_bond_in_PBE0-D3(BJ)": {"ligand": "SiMe3", "distances_Å": {"P–Si": 2.259}, "bond_order": 0.93, "relaxed_force_constant_N_per_m": 184, "ligand's_intrinsic_charge_e": 0.13, "ligand's_Bader_charge_e": 0.59, "electronic_energy_to_part_the_unrelaxed_fragments_kJ_per_mol": 300, "their_relaxation_afterwards_kJ_per_mol": {"the rest": -2, "the ligand": 0}}, "ceilings_on_the_rate": {"method": "A rough ceiling, as no path was searched: the equilibrium constant, times the rate at which the two products would rejoin if every collision of hard spheres 5 Å across did so, and at most kT/h. A barrier to rejoining, a change of spin or the need to line up makes the real rate lower, perhaps by powers of ten. It's the forward rate alone, in the high-pressure limit, so a small molecule at a reactor's pressure can be far slower, and a surface far faster. The rates aren't checked against measurements, and an error of 10 kJ/mol changes one 8-fold at 300 °C. The methods share their entropies, whose error can be tenfold too, and isn't in the spread.", "200 °C": {"log10_of_the_rate_per_s": {"ωB97M-V": -14.6, "PBE0-D3(BJ)": -12.7, "r²SCAN-D4": -11.2, "ωB97M(2)": -14.4, "CCSD(T)": -13.8}, "spread_across_methods_in_powers_of_ten": 3.3, "in_ωB97M-V": {"set_by": "the products' parting", "ΔH_kJ_per_mol": 304, "log10_of_the_prefactor_of_exp(−ΔH/RT)_per_s": 19.0}}, "300 °C": {"log10_of_the_rate_per_s": {"ωB97M-V": -8.7, "PBE0-D3(BJ)": -7.2, "r²SCAN-D4": -6.0, "ωB97M(2)": -8.5, "CCSD(T)": -8.1}, "spread_across_methods_in_powers_of_ten": 2.8, "in_ωB97M-V": {"set_by": "the products' parting", "ΔH_kJ_per_mol": 303, "log10_of_the_prefactor_of_exp(−ΔH/RT)_per_s": 18.9}}, "400 °C": {"log10_of_the_rate_per_s": {"ωB97M-V": -4.6, "PBE0-D3(BJ)": -3.3, "r²SCAN-D4": -2.3, "ωB97M(2)": -4.5, "CCSD(T)": -4.1}, "spread_across_methods_in_powers_of_ten": 2.3, "in_ωB97M-V": {"set_by": "the products' parting", "ΔH_kJ_per_mol": 301, "log10_of_the_prefactor_of_exp(−ΔH/RT)_per_s": 18.8}}}, "species": [{"species": "PMe2(SiMe3)", "name": "dimethyl(trimethylsilyl)phosphine", "formula": "C5H15PSi", "spin": "singlet", "starts_relaxed": {"by the learned potential": 24, "by DFT, until clearly higher": 1}, "in_PBE0-D3(BJ)": {"bonds_to_the_centre": [{"ligand": "Me", "count": 2, "distances_Å": {"P–C": 1.851}, "bond_order": 0.99, "relaxed_force_constant_N_per_m": 278, "ligand's_intrinsic_charge_e": -0.17}, {"ligand": "SiMe3", "count": 1, "distances_Å": {"P–Si": 2.259}, "bond_order": 0.93, "relaxed_force_constant_N_per_m": 184, "ligand's_intrinsic_charge_e": 0.13}], "angles_degrees": {"C–P–C": [100], "C–P–Si": [100]}, "centre's_charge_e": {"intrinsic": 0.22, "Bader": 0.39}, "dipole_moment_D": 1.37, "highest_filled_level_eV": -6.09, "orbital_gap_eV": 5.81, "zero_point_energy_kJ_per_mol": 491.1, "entropy_at_298_K_J_per_mol_K": 453, "strongest_harmonic_infrared_bands_[cm⁻¹,km/mol]": [[856, 314], [1268, 71], [3042, 63], [3123, 46], [3134, 39]], "atoms_Å": "P 0.000 0.000 0.000; C -1.705 0.477 0.541; H -1.785 0.637 1.619; H -2.006 1.390 0.025; H -2.403 -0.310 0.253; C 0.347 -1.364 1.203; H 0.135 -1.088 2.238; H 1.394 -1.660 1.123; H -0.262 -2.232 0.942; C 3.008 1.257 0.738; Si 1.191 1.669 0.949; C 0.805 1.881 2.776; C 0.774 3.251 0.033; H 3.258 1.121 -0.317; H 3.634 2.061 1.133; H 3.272 0.339 1.267; H -0.248 2.118 2.939; H 1.398 2.699 3.194; H 1.041 0.978 3.343; H 0.979 3.150 -1.034; H 1.368 4.085 0.415; H -0.280 3.512 0.150"}}, {"species": "PMe2", "name": "dimethylphosphorus", "formula": "C2H6P", "spin": "doublet", "⟨S²⟩_in_ωB97M-V": 0.753, "starts_relaxed": {"by the learned potential": 16, "by DFT, until clearly higher": 1}, "in_PBE0-D3(BJ)": {"bonds_to_the_centre": [{"ligand": "Me", "count": 2, "distances_Å": {"P–C": 1.839}, "bond_order": 1.02, "relaxed_force_constant_N_per_m": 285, "ligand's_intrinsic_charge_e": -0.17}], "angles_degrees": {"C–P–C": [98]}, "centre's_charge_e": {"intrinsic": 0.34, "Bader": 1.01}, "centre's_intrinsic_spin_population": 0.97, "dipole_moment_D": 1.52, "highest_filled_level_eV": -5.94, "orbital_gap_eV": 3.81, "zero_point_energy_kJ_per_mol": 193.1, "entropy_at_298_K_J_per_mol_K": 293, "strongest_harmonic_infrared_bands_[cm⁻¹,km/mol]": [[718, 21], [967, 27], [1459, 22], [3030, 22], [3103, 15]], "atoms_Å": "P 0.000 0.000 0.000; C 0.549 -0.385 -1.713; H -0.306 -0.633 -2.349; H 1.062 0.476 -2.142; H 1.233 -1.237 -1.720; C -0.792 -1.613 0.393; H -1.197 -1.593 1.405; H -0.068 -2.429 0.323; H -1.608 -1.826 -0.304"}}, {"species": "SiMe3", "name": "trimethylsilyl radical", "formula": "C3H9Si", "smiles": "C[Si](C)C", "spin": "doublet", "⟨S²⟩_in_ωB97M-V": 0.751}], "run_times": ["search over shapes, conformers and spins, with the learned potential OrbMol-v2, 3 runs (9 to 22 atoms): 14 to 80 s each on 4 vCPUs (AMD EPYC).", "PBE0-D3(BJ) relaxations and vibrations, in the DFT code (22 atoms): 113 s on 8 vCPUs (AMD EPYC).", "single points in four functionals, with PBE0's charges and bond orders, in the DFT code (22 atoms): 98 s on 8 vCPUs (AMD EPYC).", "PBE0-D3(BJ) relaxations and vibrations, in the DFT code, 2 runs (9 to 13 atoms): 36 to 53 s each on 4 vCPUs (AMD EPYC).", "single points in four functionals, with PBE0's charges and bond orders, in the DFT code, 2 runs (9 to 13 atoms): 38 to 57 s each on 4 vCPUs (AMD EPYC).", "CCSD(T) in a triple-zeta basis, and MP2 in a quadruple-zeta one, in the DFT code, 2 runs (13 to 22 atoms): 49 to 414 s each on 16 vCPUs (AMD EPYC).", "CCSD(T) in a triple-zeta basis, and MP2 in a quadruple-zeta one, in the DFT code (9 atoms): 36 s on 8 vCPUs (AMD EPYC).", "PBE0-D3(BJ) single points of the two unrelaxed fragments, in the DFT code (9 atoms): 6 s on 4 vCPUs (AMD EPYC)."]}